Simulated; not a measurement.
{"material": "amorphous Sb₃₁Ge₅Te₄₁S₂₃", "family": "selector and phase-change alloys", "design": {"base": "Te", "second": "Sb", "second_percent": 31, "third": "S", "third_percent": 23, "fourth": "Ge", "fourth_percent": 5}, "nominal_atomic_percent": {"Ge": 5.0, "S": 23.0, "Sb": 31.0, "Te": 41.0}, "method": "One cell of this glass, which learned potentials quenched from the melt and DFT then relaxed. One cell's values scatter about the glass's. The melts were cooled under a load, which was chosen to bring six trial glasses near their measured densities. So fast a quench leaves more disorder than a real glass has, and the composition may really crystallise or unmix. VASP then calculated the cells in r²SCAN+rVV10 at one k-point, without spin. A cell counts as relaxed if no force is over 0.15 eV/Å. A learned potential proposes how the ions follow a strain or a field, and directions in which it slides are pinned. That can leave one cell's modulus a fifth too high. The moduli are Voigt's averages, an upper bound. Neighbours are counted within 0.4 Å of the sum of their covalent radii but not across four-membered rings, and their means are over the atoms. The mean bond length averages each kind of bond's median. The formation energy is from the elements' crystals and molecules, whose runs had their own cutoff and k-meshes, with no correction. The electrons' responses are plain r²SCAN's. The spectrum is of independent electrons on a finer mesh, with the empty bands raised by HSE06's shift. Tauc's line is fitted where α is 100,000 to 400,000 per cm. The index is at 1550 nm, from that spectrum alone. The index leaves out the defects' absorption, below the Tauc gap or under 0.25 eV in r²SCAN. A nearly gapless cell's index can be a fifth from the others'.", "check_against_measurements": {"summary": "Against measurements on chalcogenide films and glasses, this method's mean error, and its root-mean-square error in a change, were: density 3% low and 4% (32 cases, and 1 with no value); Young's modulus 14% low and 20% (32 cases); index 7% high and 11% (18 cases); dielectric constant κ 4% high and 24% (8 cases, and 2 with no value); Tauc gap 22% low and 29% (27 cases). Over amorphous materials of all sorts, they were 1% high and 2% for 50 bond lengths, and 1% high and 13% for 53 coordination numbers. Between like materials the Tauc gap did no better than predicting no change. There were too few cases to judge dielectric constant κ. No formation energy or thermal conductivity was compared.", "properties": {"density": {"bar": "met", "least_change_taken_as_resolved": "10%"}, "Young's modulus": {"bar": "missed, with an error in a change of 20%, against a bar of 13% and 44% for predicting no change", "least_change_taken_as_resolved": "22%"}, "refractive index": {"bar": "missed, with an error in a change of 11%, against a bar of 3.5% and 22% for predicting no change", "least_change_taken_as_resolved": "13%"}, "mean bond length": {"bar": "missed, with an error in a change of 2.7% among films, against a bar of 2% and 22% for predicting no change", "least_change_taken_as_resolved": "4%"}, "mean coordination number": {"bar": "missed, with an error in a change of 13% (15% among films), against a bar of 10% and 69% for predicting no change", "least_change_taken_as_resolved": "17%"}}, "failed": {"Tauc gap, between like materials": "an error in a change of 29%, against a bar of 9% and 24% for predicting no change"}}, "atoms_in_the_cell": {"Ge": 5, "S": 24, "Sb": 32, "Te": 42}, "density_g_per_cm3": 5.16, "youngs_modulus_gpa": 22.593, "mean_coordination": 2.602, "mean_bond_length_angstrom": 2.716, "formation_energy_ev_per_atom": -0.073, "static_dielectric_constant": 32.492, "refractive_index": 3.98, "tauc_gap_ev": 1.014, "bulk_modulus_gpa": 17.687, "shear_modulus_gpa": 8.777, "electronic_dielectric_constant": 14.654, "hse06_gap_between_levels_at_gamma_ev": 0.973, "failures": [], "structure_from_the_learned_potential": {"cubic_cell_side_angstrom": 14.781, "positions_angstrom": {"Ge": [[9.645, 12.345, 1.453], [4.547, 13.303, 13.313], [8.224, 3.921, 8.771], [2.209, 14.16, 10.458], [13.565, 14.382, 10.366]], "S": [[10.479, 14.509, 6.227], [4.982, 1.927, 3.254], [7.611, 12.403, 0.569], [11.051, 7.08, 6.156], [2.639, 9.221, 10.093], [5.473, 7.686, 8.702], [4.497, 13.503, 0.779], [11.278, 11.813, 12.623], [12.492, 5.569, 11.217], [5.778, 11.301, 3.498], [12.356, 8.54, 9.224], [11.659, 13.667, 9.444], [13.373, 0.273, 12.524], [4.055, 13.128, 9.489], [10.678, 10.394, 1.452], [1.21, 5.675, 1.972], [9.195, 12.8, 3.591], [8.791, 5.888, 3.665], [7.863, 5.295, 7.052], [0.444, 5.341, 13.605], [10.904, 10.938, 6.805], [8.621, 5.424, 0.287], [8.808, 8.886, 8.727], [2.436, 13.64, 12.759]], "Sb": [[1.043, 6.614, 4.36], [1.292, 1.597, 4.531], [9.66, 0.364, 8.552], [13.573, 4.287, 1.962], [7.111, 7.128, 14.183], [3.132, 3.747, 2.686], [2.063, 13.857, 1.021], [5.489, 2.336, 5.986], [3.444, 13.495, 7.1], [0.549, 11.049, 4.106], [2.281, 10.149, 12.387], [13.035, 13.012, 13.852], [6.898, 13.401, 2.8], [9.744, 4.425, 5.575], [6.986, 3.282, 2.621], [11.523, 9.725, 14.008], [12.117, 0.583, 3.307], [8.073, 13.0, 11.958], [0.189, 6.041, 11.235], [12.455, 13.005, 6.629], [5.297, 6.479, 10.797], [10.627, 5.928, 13.667], [0.314, 7.487, 0.015], [9.561, 8.075, 4.385], [10.447, 7.069, 8.631], [8.611, 2.639, 13.345], [4.072, 10.001, 0.929], [10.442, 10.665, 9.207], [13.286, 8.971, 6.768], [4.849, 10.032, 9.428], [5.61, 7.051, 3.471], [6.702, 11.112, 5.751]], "Te": [[0.205, 12.264, 10.308], [5.305, 10.89, 12.743], [7.933, 5.386, 10.923], [4.096, 10.439, 6.672], [12.119, 6.995, 1.017], [7.024, 8.91, 1.52], [8.019, 12.466, 9.16], [7.634, 1.264, 0.781], [2.395, 2.306, 14.745], [13.6, 1.106, 5.865], [14.264, 5.094, 7.946], [9.302, 8.619, 12.663], [4.405, 3.609, 13.351], [9.788, 0.518, 11.815], [10.7, 3.179, 8.426], [3.315, 8.685, 3.367], [6.016, 14.237, 6.17], [10.901, 3.177, 2.706], [11.364, 3.115, 14.357], [8.318, 1.977, 4.877], [14.455, 1.76, 9.098], [7.081, 8.278, 5.763], [12.355, 3.181, 11.66], [14.366, 1.38, 1.747], [0.85, 7.406, 7.462], [3.518, 2.465, 10.551], [4.991, 5.246, 0.966], [0.818, 2.751, 11.456], [3.782, 4.837, 9.116], [13.815, 8.604, 3.656], [0.471, 11.115, 6.994], [3.883, 5.14, 5.189], [13.86, 4.56, 4.797], [2.754, 1.705, 7.086], [6.081, 0.175, 12.099], [6.696, 1.867, 8.774], [3.251, 7.904, 13.934], [14.354, 8.758, 12.203], [12.778, 12.263, 3.819], [1.247, 11.059, 0.799], [11.01, 14.386, 0.548], [2.353, 13.793, 3.882]]}}, "structure_relaxed_by_dft": {"cubic_cell_side_angstrom": 14.953, "positions_angstrom": {"Ge": [[9.807, 12.514, 1.516], [4.527, 13.344, 13.583], [8.146, 3.908, 8.97], [2.568, 14.52, 10.833], [13.702, 14.808, 10.486]], "S": [[10.971, 14.841, 6.256], [5.001, 1.865, 3.297], [7.745, 12.515, 0.637], [10.981, 7.018, 6.208], [2.846, 9.23, 10.233], [5.69, 7.82, 8.831], [4.501, 13.55, 0.888], [11.049, 12.058, 12.765], [12.735, 5.454, 11.159], [5.808, 11.423, 3.603], [12.485, 8.471, 9.188], [11.765, 13.977, 9.645], [13.436, 0.245, 12.712], [4.186, 13.208, 9.71], [10.795, 10.531, 1.435], [1.226, 5.709, 1.897], [9.293, 12.923, 3.661], [8.629, 5.721, 3.767], [7.658, 5.173, 7.21], [0.406, 5.464, 13.789], [11.156, 11.259, 6.924], [8.722, 5.661, 0.184], [8.933, 9.207, 8.603], [2.411, 13.455, 12.948]], "Sb": [[1.002, 6.805, 4.155], [1.614, 1.513, 4.666], [9.938, 0.41, 8.484], [13.909, 4.365, 2.017], [7.16, 7.331, 14.275], [3.29, 3.683, 2.711], [2.074, 13.926, 1.219], [5.595, 2.165, 6.311], [3.394, 13.58, 7.407], [0.566, 11.104, 4.121], [2.418, 10.188, 12.47], [12.994, 13.069, 13.877], [6.993, 13.5, 2.826], [9.591, 4.332, 5.76], [7.044, 3.14, 2.735], [11.43, 9.906, 14.064], [12.477, 0.891, 3.558], [8.101, 13.272, 12.128], [0.219, 6.022, 11.443], [12.801, 13.186, 6.788], [5.287, 6.647, 10.943], [10.648, 6.034, 13.602], [0.11, 7.668, 14.884], [9.528, 7.904, 4.371], [10.417, 7.267, 8.673], [8.433, 2.636, 13.525], [4.11, 10.091, 0.935], [10.535, 10.958, 9.3], [13.372, 8.932, 6.784], [5.046, 10.145, 9.536], [5.566, 7.04, 3.421], [6.822, 11.111, 5.796]], "Te": [[0.448, 12.978, 10.017], [5.391, 10.959, 12.993], [7.879, 5.361, 11.146], [4.207, 10.606, 6.81], [12.19, 7.124, 0.781], [6.976, 9.009, 1.542], [8.097, 12.602, 9.334], [8.043, 1.182, 0.987], [2.664, 2.379, 14.385], [14.087, 1.313, 5.928], [0.323, 4.872, 7.386], [9.148, 8.877, 12.731], [4.724, 3.828, 13.247], [9.742, 0.655, 11.948], [10.677, 3.266, 8.682], [3.302, 8.752, 3.408], [5.936, 14.285, 6.293], [11.227, 3.406, 3.142], [11.158, 3.297, 14.398], [8.346, 1.794, 5.024], [14.293, 2.138, 9.407], [7.045, 8.251, 5.749], [12.635, 3.133, 11.875], [14.698, 1.578, 1.83], [0.924, 7.567, 7.326], [3.617, 2.572, 10.556], [5.167, 5.141, 0.929], [1.066, 2.724, 11.903], [3.838, 5.042, 9.195], [13.946, 8.759, 3.479], [0.462, 10.93, 7.074], [3.812, 5.138, 5.079], [13.77, 4.896, 4.923], [2.771, 1.602, 7.36], [5.953, 0.161, 12.385], [6.687, 1.778, 9.012], [3.203, 7.983, 14.172], [14.573, 8.814, 12.243], [13.092, 12.586, 3.949], [1.187, 11.249, 0.927], [11.262, 14.517, 0.655], [2.449, 13.804, 4.038]]}}, "run_times": ["melt and quench on a learned NEP in LAMMPS, and an anneal on PET-MAD-S 1.6, 6 runs (97 to 103 atoms): 1,047 to 1,286 s each on 4 vCPUs (AMD EPYC).", "r²SCAN+rVV10 relaxation in VASP, 6 runs (97 to 103 atoms): 857 to 3,002 s each on 16 vCPUs (AMD EPYC, Intel Xeon).", "r²SCAN response to a field in VASP, 3 runs (97 to 103 atoms): 3,262 to 5,813 s each on 16 vCPUs (AMD EPYC, Intel Xeon).", "r²SCAN+rVV10 force constants in VASP, 3 runs (97 to 103 atoms): 706 to 982 s each on 16 vCPUs (AMD EPYC).", "r²SCAN+rVV10 elastic constants in VASP, 6 runs (97 to 103 atoms): 1,009 to 2,433 s each on 16 vCPUs (AMD EPYC, Intel Xeon).", "HSE06 levels in VASP, 4 runs (97 to 103 atoms): 150 to 247 s each on 16 vCPUs (AMD EPYC, Intel Xeon).", "r²SCAN optical spectrum in VASP, 4 runs (97 to 103 atoms): 790 to 1,033 s each on 16 vCPUs (AMD EPYC).", "r²SCAN response to a field in VASP, with no result: 9,114 s on 16 vCPUs (AMD EPYC)."]}